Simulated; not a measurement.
{"material": "amorphous SiO₂/largely crystalline HfO₂ with an oxide layer of 75% B and 25% La", "family": "dipole layers between amorphous silica and largely crystalline hafnia", "design": {"dopant": "B", "codopant": "La", "share": 25}, "added_cations_1e14_per_cm2": {"B": 5.44, "La": 1.81}, "method": "Learned potentials made this structure. NEP89 quenched the two films, and PET-MAD relaxed them, and then, with every mass set to 25 u, melted the middle of the stack at 5000 K, held it at 3200 K for 4.5 ps, cooled it to 1400 K in 9 ps and then to 100 K, and relaxed it. r²SCAN at 500 eV (PAW, Γ point, dipole correction) then relaxed it for up to 12 steps, towards 0.12 eV/Å. Atoms tagged 0 stayed where the potentials put them, and those tagged 2 moved as one body. The undoped stacks' and crystalline oxides' values were calculated beforehand in the DFT code, with the same PAW files. A threshold shift is the vacuum step of a blank, which is the same stack with a layer of HfO₂, less this stack's.", "check_against_measurements": "This method missed its check: for six elements, differences between mean shifts were 0.32 V off, where 0.25 was allowed and predicting no change gives 0.44. That supports a large change's direction, and not its size. The other quantities are unchecked.", "limits": "There is no silicon channel, gate metal or fixed charge, and the layer was put at the interface by hand. The potentials have no explicit long-range electrostatics. PET-MAD's energies favour large dipoles more than r²SCAN's do, so it probably exaggerates differences between layers. The slab's free faces can set its gap. The melt's height is fixed by an assumed volume for each oxide, which the added thickness mostly repeats.", "note": "This is one small glass. Its step scatters from glass to glass by 0.6 to 1.2 V, depending on the layer, so only the mean of many is a prediction. A state's shares are as the DFT code divides it among the atoms, and another division would give other shares.", "zero_of_the_shifts": "The blank only adds HfO₂ to HfO₂, which should shift nothing, yet its vacuum step lies 0.26 ± 0.05 V from that of the stack with no layer, for an unknown cause. So the zero of these shifts is unsure by about that much, and those from the blank were mostly more negative than the measured ones.", "threshold_shift_of_all_cells_V": {"mean": -0.348, "standard_error": 0.078, "cells": 126, "mean_from_the_stack_with_no_layer": -0.085}, "r2SCAN": {"vacuum_step_hafnia_less_silica_eV": -0.984, "slab_gap_eV": 4.342, "highest_filled_state_shares": {"O": 0.95, "Si": 0.03, "Hf": 0.0, "B": 0.0, "La": 0.01}, "lowest_empty_state_shares": {"O": 0.4, "Si": 0.0, "Hf": 0.59, "B": 0.0, "La": 0.01}, "threshold_shift_V": -0.857, "largest_force_left_eV_per_angstrom": 0.854, "dopants": {"B": {"effective_coordination_number": 2.93, "oxygen_bond_angstrom": 1.364, "share_of_its_oxygens_on_Si": 0.53, "share_of_its_oxygens_on_Hf": 0.35}, "La": {"effective_coordination_number": 4.77, "oxygen_bond_angstrom": 2.393, "share_of_its_oxygens_on_Si": 0.44, "share_of_its_oxygens_on_Hf": 0.33}}, "Si_O_Si_bridges": 41, "oxygens_on_one_Si": 14, "O_O_bonds": 0}, "structure_from_the_learned_potentials": {"cell_angstrom": [10.5, 10.5, 29.0], "elements": "O Si O Si O O Si Si O Si O Si O O O O Si O O O O Si Si O O O Si O O O O O Si O O O O Si O O O O Si O O Si Si Si O O O Si O O Si O O O O O O Si Si O O O O O Si Si Si Si O Hf O O Hf O O O Hf Hf O O O Hf O Hf O Hf O O Hf O O O O Hf O O O O O Hf Hf O O Hf Hf O O Hf Hf O Hf O O Hf O O O O O O O O Hf O Hf O Hf O O O O O O Hf O O O Hf Hf Hf O O B O O La O B B O B O O O La B B O O O", "tags": "00111000011111000101011110011001010101110110101111110011011000000000001111222222211212111121222212111111212122222222212111122221112212121111211111111111111111111111", "positions_angstrom": [[10.264, 2.8, 5.472], [2.263, 7.018, 7.016], [4.99, 2.023, 15.138], [8.816, 0.732, 11.255], [3.121, 5.78, 10.732], [3.798, 2.827, 8.261], [10.419, 5.594, 7.512], [8.931, 3.667, 5.981], [3.517, 6.931, 6.013], [4.812, 8.776, 11.596], [5.071, 1.45, 10.073], [3.65, 2.136, 9.745], [7.825, 4.173, 12.083], [4.452, 4.613, 12.796], [2.628, 7.058, 8.597], [5.298, 7.05, 7.837], [6.586, 6.3, 8.429], [10.245, 0.771, 10.451], [7.691, 7.498, 8.494], [8.349, 5.674, 9.967], [1.378, 5.684, 6.833], [2.183, 9.391, 12.526], [8.959, 8.321, 12.211], [9.005, 3.045, 10.038], [1.44, 9.467, 11.098], [4.754, 1.205, 6.32], [3.985, 2.627, 6.657], [7.664, 0.81, 10.078], [2.489, 1.069, 15.398], [5.816, 10.239, 8.29], [1.142, 0.468, 6.102], [7.985, 7.253, 12.825], [9.658, 3.0, 8.542], [5.95, 9.982, 18.117], [2.437, 2.69, 6.108], [1.566, 10.474, 13.553], [10.167, 6.987, 8.288], [8.906, 4.452, 10.893], [3.348, 3.232, 10.837], [8.59, 9.884, 12.114], [7.506, 3.908, 5.194], [3.731, 9.769, 12.314], [6.144, 0.274, 9.816], [3.308, 9.922, 7.412], [10.268, 4.932, 11.609], [5.055, 7.336, 6.25], [1.154, 0.096, 9.98], [8.986, 7.106, 9.403], [4.109, 8.18, 10.261], [8.791, 1.844, 12.468], [9.409, 7.991, 10.641], [3.272, 4.535, 11.765], [1.452, 8.335, 6.508], [1.031, 9.946, 8.509], [3.93, 6.7, 9.671], [2.409, 1.106, 9.858], [5.306, 8.948, 6.026], [5.53, 5.938, 9.735], [6.017, 9.653, 10.963], [5.923, 6.235, 5.384], [10.247, 4.506, 8.694], [1.723, 9.815, 7.087], [6.281, 4.722, 5.956], [6.855, 5.044, 7.445], [4.933, 3.802, 6.028], [8.547, 2.899, 7.364], [9.44, 5.187, 6.291], [0.447, 2.175, 7.957], [0.943, 2.064, 6.387], [4.836, 10.209, 6.985], [3.927, 1.253, 16.06], [8.242, 3.106, 13.306], [4.162, 7.713, 19.905], [0.926, 8.505, 17.323], [0.671, 6.364, 23.742], [0.666, 8.806, 23.804], [9.42, 2.418, 23.381], [2.416, 6.414, 21.783], [4.166, 6.363, 23.74], [2.418, 1.166, 21.799], [2.417, 7.66, 23.372], [4.09, 3.689, 18.572], [0.63, 1.644, 18.54], [9.417, 9.138, 21.99], [8.454, 5.139, 17.054], [5.92, 2.418, 23.381], [4.197, 0.052, 19.993], [6.166, 0.874, 19.608], [10.267, 7.123, 16.332], [5.97, 6.434, 19.673], [5.914, 6.418, 21.783], [1.181, 9.605, 15.721], [0.67, 5.001, 22.265], [2.418, 3.884, 21.984], [7.668, 8.806, 23.806], [0.668, 3.563, 23.8], [7.902, 10.304, 20.228], [9.417, 7.662, 23.374], [9.599, 9.273, 18.097], [4.22, 5.158, 20.134], [0.539, 4.024, 16.72], [5.624, 5.118, 17.873], [5.748, 2.782, 19.318], [9.423, 8.421, 19.9], [4.168, 10.253, 22.282], [0.458, 10.343, 20.248], [9.42, 6.414, 21.787], [0.872, 3.717, 18.639], [7.669, 10.254, 22.284], [5.919, 3.889, 21.986], [7.669, 1.121, 23.758], [2.418, 2.416, 23.382], [0.668, 10.253, 22.282], [9.422, 3.884, 21.982], [7.671, 5.0, 22.263], [0.671, 1.119, 23.758], [4.166, 8.804, 23.802], [9.428, 1.291, 19.564], [4.169, 1.118, 23.757], [5.555, 7.405, 17.708], [2.557, 4.953, 18.136], [7.77, 1.6, 18.505], [9.391, 3.315, 19.224], [5.919, 9.142, 21.994], [7.671, 3.563, 23.796], [5.918, 1.17, 21.799], [5.917, 7.66, 23.372], [10.285, 8.295, 13.167], [9.916, 5.148, 15.713], [5.221, 7.681, 12.639], [4.168, 5.0, 22.265], [2.417, 9.139, 21.991], [7.285, 4.959, 19.99], [9.419, 1.165, 21.801], [0.667, 7.622, 19.385], [7.666, 6.366, 23.736], [2.58, 2.822, 19.59], [2.215, 0.852, 19.613], [0.9, 5.078, 20.136], [2.332, 9.946, 18.215], [4.167, 3.561, 23.798], [7.535, 3.73, 18.257], [4.064, 8.931, 18.366], [2.408, 6.412, 19.566], [4.561, 10.214, 16.317], [2.045, 7.845, 13.142], [0.775, 7.405, 13.346], [6.868, 2.877, 14.11], [3.785, 2.0, 17.48], [6.194, 5.866, 13.309], [6.152, 6.252, 15.746], [1.727, 0.036, 14.903], [0.698, 5.09, 12.598], [9.27, 3.886, 14.274], [6.22, 2.636, 15.313], [6.693, 3.0, 16.514], [7.747, 7.554, 19.328], [6.946, 9.756, 15.945], [7.975, 7.911, 16.78], [5.919, 10.047, 16.691], [5.681, 6.21, 16.966], [1.854, 4.441, 12.592], [2.692, 7.53, 17.728], [0.468, 6.046, 13.646]]}, "structure_after_r2SCAN": {"cell_angstrom": [10.5, 10.5, 29.0], "elements": "O Si O Si O O Si Si O Si O Si O O O O Si O O O O Si Si O O O Si O O O O O Si O O O O Si O O O O Si O O Si Si Si O O O Si O O Si O O O O O O Si Si O O O O O Si Si Si Si O Hf O O Hf O O O Hf Hf O O O Hf O Hf O Hf O O Hf O O O O Hf O O O O O Hf Hf O O Hf Hf O O Hf Hf O Hf O O Hf O O O O O O O O Hf O Hf O Hf O O O O O O Hf O O O Hf Hf Hf O O B O O La O B B O B O O O La B B O O O", "tags": "00111000011111000101011110011001010101110110101111110011011000000000001111222222211212111121222212111111212122222222212111122221112212121111211111111111111111111111", "positions_angstrom": [[10.264, 2.8, 5.472], [2.263, 7.018, 7.016], [5.21, 1.979, 14.835], [8.875, 0.683, 11.215], [3.142, 5.768, 10.725], [3.798, 2.827, 8.261], [10.419, 5.594, 7.512], [8.931, 3.667, 5.981], [3.517, 6.931, 6.013], [4.927, 8.784, 11.54], [5.165, 1.448, 10.06], [3.741, 2.135, 9.74], [7.951, 4.2, 12.048], [4.38, 4.694, 12.895], [2.628, 7.058, 8.597], [5.298, 7.05, 7.837], [6.586, 6.3, 8.429], [10.334, 0.741, 10.487], [7.691, 7.498, 8.494], [8.293, 5.626, 9.884], [1.378, 5.684, 6.833], [2.325, 9.433, 12.419], [9.049, 8.325, 12.31], [9.032, 3.011, 10.035], [1.6, 9.411, 10.984], [4.754, 1.205, 6.32], [3.985, 2.627, 6.657], [7.769, 0.758, 9.994], [2.768, 0.996, 15.168], [5.816, 10.239, 8.29], [1.142, 0.468, 6.102], [8.184, 7.473, 13.384], [9.658, 3.0, 8.542], [6.38, 10.053, 17.605], [2.437, 2.69, 6.108], [1.642, 10.581, 13.326], [10.167, 6.987, 8.288], [8.963, 4.456, 10.799], [3.574, 3.236, 10.848], [8.646, 9.858, 12.107], [7.506, 3.908, 5.194], [3.883, 9.799, 12.27], [6.224, 0.272, 9.775], [3.308, 9.922, 7.412], [10.309, 5.064, 11.422], [5.055, 7.336, 6.25], [1.234, 0.1, 9.962], [8.97, 7.08, 9.397], [4.146, 8.177, 10.254], [8.773, 1.799, 12.401], [9.296, 7.832, 10.752], [3.306, 4.516, 11.755], [1.452, 8.335, 6.508], [1.031, 9.946, 8.509], [3.939, 6.701, 9.663], [2.469, 1.138, 9.861], [5.306, 8.948, 6.026], [5.539, 5.942, 9.741], [6.132, 9.624, 10.885], [5.923, 6.235, 5.384], [10.247, 4.506, 8.694], [1.723, 9.815, 7.087], [6.281, 4.722, 5.956], [6.855, 5.044, 7.445], [4.933, 3.802, 6.028], [8.547, 2.899, 7.364], [9.44, 5.187, 6.291], [0.447, 2.175, 7.957], [0.943, 2.064, 6.387], [4.836, 10.209, 6.985], [4.229, 1.091, 15.767], [8.45, 3.122, 13.233], [4.727, 7.628, 19.476], [1.404, 8.39, 17.003], [1.228, 6.288, 23.312], [1.223, 8.729, 23.374], [9.977, 2.341, 22.951], [2.973, 6.337, 21.354], [4.723, 6.286, 23.311], [2.974, 1.089, 21.37], [2.974, 7.583, 22.943], [4.726, 3.58, 18.094], [1.193, 1.562, 18.097], [9.974, 9.062, 21.561], [8.909, 4.868, 16.686], [6.476, 2.341, 22.952], [4.747, -0.08, 19.59], [6.691, 0.803, 19.184], [10.711, 7.009, 15.99], [6.532, 6.46, 19.29], [6.471, 6.341, 21.353], [1.362, 9.607, 15.46], [1.227, 4.924, 21.836], [2.974, 3.807, 21.554], [8.225, 8.729, 23.376], [1.225, 3.486, 23.37], [8.425, 10.241, 19.79], [9.974, 7.585, 22.944], [10.087, 9.231, 17.702], [4.749, 5.062, 19.708], [1.11, 3.963, 16.326], [6.175, 5.234, 17.585], [6.275, 2.721, 19.075], [9.924, 8.335, 19.47], [4.725, 10.176, 21.852], [1.023, 10.28, 19.818], [9.977, 6.337, 21.357], [1.46, 3.612, 18.239], [8.226, 10.177, 21.854], [6.476, 3.812, 21.557], [8.226, 1.044, 23.329], [2.975, 2.339, 22.952], [1.225, 10.176, 21.852], [9.978, 3.807, 21.552], [8.228, 4.923, 21.833], [1.228, 1.042, 23.328], [4.723, 8.728, 23.372], [9.986, 1.156, 19.081], [4.726, 1.042, 23.327], [6.139, 7.503, 17.228], [3.162, 4.826, 17.68], [8.271, 1.56, 18.057], [9.952, 3.179, 18.863], [6.476, 9.066, 21.564], [8.228, 3.486, 23.366], [6.475, 1.093, 21.37], [6.474, 7.584, 22.943], [10.513, 8.339, 13.027], [10.38, 5.038, 15.422], [5.416, 7.695, 12.552], [4.724, 4.923, 21.835], [2.974, 9.062, 21.561], [7.868, 4.911, 19.632], [9.976, 1.088, 21.371], [1.169, 7.513, 18.97], [8.223, 6.289, 23.307], [3.157, 2.775, 19.172], [2.81, 0.809, 19.141], [1.464, 4.994, 19.696], [2.828, 9.812, 17.803], [4.724, 3.484, 23.368], [8.065, 3.67, 18.029], [4.578, 8.857, 17.942], [3.0, 6.277, 19.125], [4.942, 10.078, 15.828], [2.257, 7.893, 13.07], [0.99, 7.432, 13.198], [7.175, 3.066, 14.196], [4.204, 1.694, 17.268], [6.292, 5.804, 13.085], [6.731, 6.181, 15.402], [1.897, 0.058, 14.679], [0.753, 5.072, 12.402], [9.703, 3.793, 13.962], [6.314, 2.704, 15.212], [6.498, 3.082, 16.487], [8.242, 7.494, 18.971], [7.367, 9.922, 15.431], [8.468, 8.01, 15.885], [6.319, 10.07, 16.201], [6.261, 6.255, 16.629], [1.814, 4.284, 12.38], [3.216, 7.418, 17.325], [0.68, 6.071, 13.422]]}, "run_times": ["melt and quench of 2 cells with the learned potential PET-MAD, 64 runs (164 atoms): 2,804 to 8,060 s each on 4 vCPUs (AMD EPYC, Intel Xeon).", "r²SCAN relaxation, 128 runs (164 atoms): 140 to 1,223 s each on 16 vCPUs (AMD EPYC, Intel Xeon).", "HSE06 single point, 4 runs (164 atoms): 433 to 554 s each on 16 vCPUs (AMD EPYC)."]}